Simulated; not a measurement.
{"formula": "C5H9Br4FeN2", "space_group": "P2_1", "property": "band gap", "method": {"name": "HSE06, without phonons or spin–orbit coupling", "program": "dft", "known_error": "In our tests on 44 magnetic insulators of 3d metals, HSE06 missed the measured gap, mostly an edge of absorption, by 0.7 eV on average, and was usually too wide."}, "notes": ["Whether the gap is direct is judged in the zone of the magnetic cell, which is twice as large as the crystal's primitive cell and folds its bands.", "Excitations within a partly filled d shell can absorb light far below this gap.", "The remaining notes are on the crystal's structure and ground state.", "r²SCAN+rVV10 can choose the wrong magnetic order, or give one to a crystal that really has none."], "caution": "The crystal's structure or ground state is in some doubt; see the notes after the results.", "structure": {"cell": {"a": 6.684, "b": 14.039, "c": 6.483, "beta": 90.06}, "sites": [["N", "2a", 0.0877, 0, 0.46], ["N", "2a", 0.1228, 0.4002, 0.4088], ["H", "2a", 0.0998, 0.0672, 0.1742], ["H", "2a", 0.0264, 0.8753, 0.8787], ["H", "2a", 0.1754, 0.1381, 0.3875], ["H", "2a", 0.2758, 0.2954, 0.248], ["H", "2a", 0.1743, 0.459, 0.7108], ["H", "2a", 0.2952, 0.0057, 0.713], ["H", "2a", 0.336, 0.0464, 0.2927], ["H", "2a", 0.43, 0.386, 0.3522], ["H", "2a", 0.3243, 0.2986, 0.5189], ["Fe", "2a", 0.2385, 0.7069, 0.2294], ["C", "2a", 0.0263, 0.9129, 0.7341], ["C", "2a", 0.0832, 0.4536, 0.5739], ["C", "2a", 0.1814, 0.0673, 0.3194], ["C", "2a", 0.159, 0.9757, 0.6518], ["C", "2a", 0.3, 0.3412, 0.381], ["Br", "2a", 0.1032, 0.2188, 0.8523], ["Br", "2a", 0.2772, 0.6945, 0.586], ["Br", "2a", 0.3988, 0.8462, 0.1173], ["Br", "2a", 0.3687, 0.5681, 0.0775]], "relaxed_in": "r²SCAN+rVV10", "starting_structure": "a measured one from the Crystallography Open Database"}, "values": {"band_gap_eV": 3.12, "gap_type": "direct", "least_direct_gap_eV": 3.12}, "ground_state": {"method": "r²SCAN+rVV10", "program": "dft", "energy_above_hull_meV_per_atom": 167, "band_gap_eV": 1.95, "magnetic_order": "antiferromagnetic"}, "notes_on_the_results": {"notes": ["The remaining notes are on the crystal's structure and ground state.", "The crystal's relaxation moved far from the starting structure.", "Its volume ends 7% smaller than in the measured structure from which it began. The calculation leaves out thermal and zero-point expansion."]}, "run_times": {"this_property": ["HSE06 single point with band energies (84 atoms, 4 k-points, bands at 6 k-points, spin-polarised): 4.5 min on 32 vCPUs (Intel Xeon)."]}}